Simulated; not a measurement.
{"formula": "Sr2DyNbO6", "space_group": "P2_1/c", "property": "pair of antisites", "of": {"defect": "Dy and Sr on each other's sites", "charge": 0}, "method": {"name": "r²SCAN supercell, relaxed in a fixed cell", "program": "our DFT code", "known_error": "It wasn't checked against measurement; in seven tests a larger cell changed it by up to 0.34 eV, and may change it by more where the two atoms aren't neighbours or leave their sites."}, "notes": ["Two nearby atoms of unlike elements, from among Dy, Nb and Sr, were exchanged in a supercell of 80 atoms that repeats every 11.6 Å, and all atoms were relaxed in the fixed cell.", "Only the neutral defect was calculated, though in a crystal with a gap a charged one may cost less.", "The remaining notes are on the crystal's structure and ground state.", "Dy is calculated as trivalent, with its 4f electrons held in the core, so their moment and levels are left out. Its PAW file is pslibrary's, regenerated with an added f projector that was set by agreement with VASP.", "The gap in r²SCAN is usually too narrow, but the 4f levels that are left out, above all Pr's and Tb's, can really lie inside a wide gap, and make the real one narrower still."], "values": {"energy_to_exchange_two_nearby_atoms_eV": 1.51}, "structure": {"cell": {"a": 5.805, "b": 5.886, "c": 10.067, "beta": 125.01}, "sites": [["Sr", "4e", 0.2582, 0.0375, 0.7496], ["Dy", "2a", 0, 0, 0], ["Nb", "2d", 0.5, 0, 0.5], ["O", "4e", 0.1839, 0.0243, 0.2654], ["O", "4e", 0.2673, 0.6966, 0.0415], ["O", "4e", 0.3511, 0.2251, 0.0451]], "relaxed_in": "r²SCAN", "starting_structure": "a calculated one from the Open Quantum Materials Database"}, "ground_state": {"method": "r²SCAN", "program": "our DFT code", "energy_above_hull_meV_per_atom": 0, "magnetic_order_without_4f_moments": "none"}, "notes_on_the_results": {"notes": ["The cheapest pair is Dy–Sr (3.60 Å), whose exchange takes 1.51 eV.", "The mean distance to the atoms that were nearest to each site goes from 2.24 to 2.39 Å with Sr on Dy's site and from 2.63 to 2.36 Å with Dy on Sr's site. The distances that shorten by 0.4 Å or more, to under 3.6 Å, are 2 O–O from 4.18 to 3.56 Å.", "The crystal's gap in r²SCAN is 3.83 eV, and the swap leaves no level deep in it, and no free electrons or holes.", "A learned potential (PET-OMat) gave DFT its first guesses, and found no other low minimum by pushing the atoms around this pair, leaving aside any in which it goes back. Also relaxed: Dy–Sr (3.53 Å), 0.01 eV higher; Dy–Sr (3.78 Å), 0.05 eV higher; Dy–Nb (4.13 Å), 0.06 eV higher; Dy–Nb (4.12 Å), 0.07 eV higher; Dy–Sr (3.41 Å), 0.11 eV higher. Further pairs were relaxed only with that potential, which puts Nb–Sr (3.42 Å), Nb–Sr (3.61 Å), Nb–Sr (3.52 Å) and Nb–Sr (3.78 Å) higher, though it can misrank them."]}, "run_times": {"this_property": ["The learned potential PET-OMat, relaxations of a supercell with an antisite pair (80 atoms, 10 defect positions): 72 s on 16 vCPUs (AMD EPYC).", "Our DFT code, r²SCAN relaxation in a fixed cell, 7 runs (80 atoms, 6 k-points): from 2.2 min (5 steps) to 14 min (7 steps) on 16 vCPUs (Intel Xeon), summing to 54 min.", "Our DFT code, r²SCAN single point, 18 runs (80 atoms): from 55 s (16 k-points) to 7.0 min (6 k-points, spin-polarised) on 16 vCPUs (Intel Xeon), summing to 42 min.", "Our DFT code, r²SCAN single point, 2 runs (20 atoms): 13 s (24 k-points) and 35 s (64 k-points) on 4 vCPUs (Intel Xeon).", "Together these used 26 vCPU-hours.", "Its runs, timed or not, include those on the perfect crystal."]}}